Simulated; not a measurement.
{"formula": "PbO", "space_group": "Pbcm", "property": "point defect", "of": {"defect": "interstitial Li"}, "method": {"name": "r²SCAN+rVV10 supercell at one k-point, searched from several starting structures in PBEsol, corrected for its size, and set against HSE06's band edges", "program": "VASP 6.6.1, with our DFT code for the band edges and the permittivity, and pydefect 0.10.1 for the correction", "known_error": "This sort of defect wasn't checked systematically, but donors' levels deeper than 0.1 eV were 0.4 eV from measured ones on average, and anion vacancies' 0.6 eV; formation energies were 0.5 eV off for Schottky and Frenkel pairs, nearly all in halides, and a like calculation of neutral oxygen vacancies was 0.8 eV off."}, "notes": ["Charges from +1 to −1 were calculated, in a supercell of 64 atoms whose images lie 11.1 Å apart. There, at one mean-value k-point, away from Γ, VASP relaxed seven defect structures with PBEsol, and then, with r²SCAN+rVV10, the best at each charge that the defect held. A relaxation stops, often at its first step in the second functional, once it is predicted to gain under 4 meV more in the first or 8 meV in the second, and that gain is counted. One that runs out of steps may have up to 50 meV left. The size correction (after Kumagai and Oba) uses a static permittivity of 9 to over 200 by axis.", "Only the nearest neighbours are listed, so longer bonds may be left out. In such a compound of Pb, HSE06's gap may be too wide as well as too narrow, and the levels' depths err with it. The edges' error also passes into the formation energies of charged states, and of those with a shallow or localised carrier.", "The remaining notes are on the crystal's structure and ground state.", "The gap in r²SCAN+rVV10 is typically 20 to 30% too narrow, by our tests.", "With spin–orbit coupling a gap in r²SCAN+rVV10 is usually too narrow, so it needn't be nearer the real one than the gap without."], "caution": "Some of these results are doubtful; see the notes after them.", "values": {"host_band_gap_eV": 2.96, "stable_charges": null, "transition_levels": [{"charges": "+1/0", "above_valence_band_eV": null, "below_conduction_band_eV": null}], "formation_energy_with_fermi_level_at_valence_band_top_eV": {"+1": -0.55, "0": null}, "formation_energy_with_fermi_level_in_mid_gap_eV": 0.93, "growth_for_these_energies": {"favours_the_defect": "most", "chemical_potentials_from_elements_at_0_K_eV": {"Li": -1.74}, "in_equilibrium_with": ["elemental Pb", "solid Li₂O from the Materials Project"]}, "unpaired_electrons": {"+1": 0, "0": 1}}, "structure": {"cell": {"a": 5.93, "b": 5.509, "c": 4.706}, "sites": [["Pb", "4d", 0.2298, 0.0109, 0.25], ["O", "4d", 0.1329, 0.407, 0.25]], "relaxed_in": "r²SCAN+rVV10", "starting_structure": "a measured one from the Crystallography Open Database"}, "ground_state": {"method": "r²SCAN+rVV10", "program": "our DFT code", "energy_above_hull_meV_per_atom": 0, "magnetic_order": "none"}, "notes_on_the_results": {"notes": ["Aligned by the mean electrostatic potential, HSE06's valence-band top lies 0.39 eV below r²SCAN+rVV10's, and its conduction-band bottom 0.15 eV above r²SCAN+rVV10's, whose gap is 2.42 eV with the supercell's settings. These values leave out spin–orbit coupling, which narrows the ground state's gap by 0.12 eV. Unless it is said below, a deep level stays put while those edges move, so its depth changes by that edge's shift.", "At a charge of +1, it has 4 O at 1.85 to 2.15 Å. At a charge of −1, it has 3 O at 1.86 to 2.24 Å, and one Pb atom has moved 1.2 Å away from it. At a charge of 0 the defect has the localised electron. 39% of its orbital is on one Pb, with 8% on another Pb nearby. The first Pb's 3 bonds to O, of 2.19 to 2.36 Å, lengthen by between 0.02 and 0.85 Å. The Pb moves 0.61 Å relative to those neighbours.", "From its element at 0 K, whatever else that would form, it costs 1.74 eV less.", "The following capture's numbers are only for information, and aren't settled, since the energy of one of its two charges isn't. At a charge of 0 the defect can capture a hole from the valence-band top, which frees 2.78 eV. The atoms then move, by 8.3 amu^½ Å in mass-weighted distance, and give 0.84 eV to phonons, so the emission peaks at 1.94 eV. Of that relaxation, 0.21 eV is the correction for the cell's size, mostly for the ions' polarisation beyond it. The motion and its forces are only those within the cell. By the forces that set off that motion, the phonons' mean energy is 30 meV, and so the Huang–Rhys factor is 28. That makes the band 0.38 eV wide at half its height in the cold, and 0.52 eV at 300 K. The two states' parabolas cross 1.1 eV up, which is the classical barrier to capture without light. Any error in HSE06's gap passes into these energies.", "At a charge of −1 the defect has more electrons than its kind usually holds. The extra electrons may be trapped on the host's atoms beside it, and no run shows whether they would be lower if trapped far away.", "At a charge of 0 the electron is loosely trapped. In our tests such ones came out up to 1.1 eV deeper than in HSE06, so that charge's energy and levels aren't settled. A charge more negative than 0 would be unusual for this defect, and isn't counted. Whether a charge more negative than 0 is stable isn't known, since that turns on an energy that this method can't give.", "These numbers aren't settled, and are only for information. The charges that came out stable are +1, 0 and −1. With the Fermi level at the valence-band top, the formation energy came out at 2.23 eV at a charge of 0 and 5.14 eV at −1. A localised carrier's energy is from an orbital of the distorted cell without it, and moves with its band edge from r²SCAN to HSE06. Counted from the valence-band top, the runs put the level (+1/0) at 2.78 eV and the level (0/−1) at 2.91 eV.", "O₂ is taken as no richer than at 1000 K and 1 bar, and all else is at 0 K. With the Fermi level less than 0.55 eV above the valence-band top its energy is below zero, so it would form until it had pushed the Fermi level back."]}, "run_times": {"this_property": ["Our DFT code, r²SCAN single point, 2 runs (8 atoms): 4 s (240 k-points) and 5 s (72 k-points) on 4 vCPUs (AMD EPYC 9R45).", "Our DFT code, r²SCAN single point with band energies, 5 runs (8 atoms): from 4 s (72 k-points, bands at 15 k-points) to 12 s (72 k-points, bands at 49 k-points) on 4 vCPUs, summing to 36 s.", "Our DFT code, HSE06 single point with band energies (8 atoms, 64 k-points, bands at 5 k-points): 53 s on 16 vCPUs (AMD EPYC).", "Our DFT code, r²SCAN DFPT Γ-point phonons, permittivity and Born charges with their ground state (8 atoms, 96 k-points, further k-points of its own for the field's response): 20 s on 16 vCPUs (AMD EPYC).", "Our DFT code, r²SCAN DFPT Γ-point phonons with their ground state (8 atoms, 384 k-points): 33 s on 16 vCPUs (AMD EPYC).", "pydefect, finite-size charge corrections, 11 runs: 3 to 4 s each on 4 vCPUs (AMD EPYC), summing to 38 s.", "Its runs, timed or not, include those on the perfect crystal, and any on an element, but not those behind its hull of competing phases."]}}